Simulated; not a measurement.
{"material": "amorphous Ga₄₅In₃₆Sn₁₁Zn₈ oxide", "nominal_atomic_percent": {"Ga": 17.89, "In": 14.31, "O": 60.24, "Sn": 4.37, "Zn": 3.18}, "how_its_cells_were_made": "The learned potential PET-MAD-S 1.6 cooled 6 melts of about 99 atoms (starting temperature 3200 to 4000 K) at 69 to 87 K/ps, with its pressure corrected to DFT's, to 45% of their starting temperature, and then to 300 K in a few ps. VASP, in r²SCAN+rVV10 without spin, then relaxed each glass's atoms and volume at 0 K. Springs kept the hot anions from pairing. So fast a quench leaves more disorder than a real glass has, and the composition may really crystallise or unmix.", "cell": "Number 5 of 6. One cell's values scatter about the glass's.", "atoms_in_the_cell": {"Ga": 18, "In": 14, "O": 61, "Sn": 5, "Zn": 3}, "structure": {"method": "A learned potential's quench, last relaxed in r²SCAN+rVV10 by our DFT code.", "cubic_cell_side_angstrom": 10.726, "positions_angstrom": {"Ga": [[4.82, 2.64, 0.26], [3.75, 5.18, 9.46], [7.87, 3.43, 5.31], [7.83, 2.22, 10.14], [4.73, 0.42, 2.69], [7.52, 7.13, 3.25], [0.46, 1.53, 6.57], [10.04, 6.86, 0.13], [10.31, 8.39, 2.88], [5.06, 4.54, 4.98], [5.63, 10.59, 9.31], [9.72, 5.9, 5.38], [0.61, 9.54, 8.91], [0.1, 2.05, 9.37], [4.52, 7.46, 4.82], [9.78, 4.62, 2.74], [6.83, 8.54, 6.19], [3.96, 5.37, 1.97]], "In": [[5.53, 8.59, 1.07], [5.09, 1.1, 5.69], [2.52, 2.47, 3.56], [7.54, 10.45, 3.63], [2.88, 4.05, 6.67], [1.15, 4.07, 0.69], [8.15, 0.84, 7.2], [8.8, 10.11, 0.27], [10.31, 9.0, 5.83], [7.06, 5.41, 0.15], [2.24, 9.67, 3.38], [9.35, 4.59, 8.28], [1.74, 6.25, 3.99], [2.36, 7.75, 0.37]], "O": [[0.79, 1.9, 4.74], [6.6, 4.16, 4.15], [5.39, 4.25, 1.42], [2.87, 5.22, 0.35], [4.16, 0.99, 10.07], [5.82, 9.64, 2.86], [9.67, 8.39, 1.1], [10.52, 3.85, 9.79], [1.05, 8.61, 7.36], [10.62, 5.68, 1.4], [8.65, 5.8, 3.74], [8.56, 8.63, 3.56], [4.31, 5.82, 3.92], [4.03, 7.19, 1.48], [2.18, 4.78, 8.47], [1.36, 7.89, 2.32], [0.95, 0.59, 8.37], [3.87, 1.93, 1.77], [3.2, 7.07, 8.88], [6.77, 9.97, 0.08], [6.56, 2.03, 0.75], [4.97, 4.74, 6.81], [7.54, 3.85, 9.3], [6.12, 1.46, 3.52], [4.66, 0.32, 7.57], [4.56, 9.08, 9.87], [8.22, 4.18, 1.52], [6.35, 7.56, 4.6], [2.35, 5.95, 6.03], [6.9, 7.01, 1.53], [0.16, 9.96, 3.87], [9.51, 9.46, 9.09], [1.68, 2.17, 10.47], [10.71, 7.39, 4.59], [7.01, 1.1, 8.87], [4.62, 3.51, 9.37], [10.44, 6.02, 7.2], [2.18, 2.18, 6.97], [3.62, 0.47, 4.23], [8.63, 2.5, 3.9], [6.93, 10.39, 5.69], [10.71, 3.06, 2.17], [1.64, 9.69, 10.46], [0.15, 4.8, 4.34], [5.52, 6.08, 9.54], [8.67, 6.37, 9.69], [1.49, 0.83, 2.33], [3.98, 3.01, 5.01], [9.82, 2.42, 7.62], [2.89, 8.11, 4.5], [4.96, 7.98, 6.55], [0.76, 7.22, 9.76], [8.45, 4.77, 6.34], [2.45, 4.45, 2.74], [6.8, 2.38, 6.44], [9.82, 0.24, 6.17], [3.57, 9.95, 1.67], [9.41, 1.33, 10.36], [8.59, 7.92, 6.45], [8.88, 0.43, 2.2], [6.76, 8.77, 8.17]], "Sn": [[6.94, 3.03, 2.51], [10.37, 1.35, 3.18], [1.51, 6.64, 7.8], [2.54, 0.58, 0.58], [5.04, 7.74, 8.5]], "Zn": [[6.05, 3.6, 7.98], [3.05, 1.13, 8.32], [8.54, 7.9, 8.43]]}}, "density": {"method": "The volume that VASP's r²SCAN+rVV10 gave after the learned potential's quench.", "known_error": "It was 4% from the measured density (root mean square) in 45 oxide glasses and dense films.", "g_per_cm3": 6.23}, "thermal_conductivity": {"method": "Calculated by the harmonic theory of Allen and Feldman, in r²SCAN+rVV10 without spin, by our plane-wave PAW DFT code. That relaxed the cell's atoms again at its volume, to 0.003 eV/Å, and found its force constants by perturbation theory, at 500 eV and Γ. They were interpolated to 4×4×4 wavevectors, with the long-ranged forces of the Born charges. A mode's diffusivity sums its couplings to the others by the heat flux, and we gave that sum's delta function a Gaussian's standard deviation of 1 meV, which is four spacings of the lower half of the modes. The modes have Bose–Einstein statistics, and the structure is frozen at every temperature. Anharmonicity, the long free paths of sound waves, any electrons' heat and a film's interfaces are left out.", "known_error": "It usually reads low, and it failed its check on films. For about 55 bulk oxide glasses at room temperature, it gave a median 0.8 of the measured value, and 0.65 to 1.1 for eight in ten. About a quarter of those were measured as diffusivities, which we multiplied by our own heat capacities. For 19 oxide and nitride films the median was 0.8 too, but that range was 0.5 to 1.6, and it predicted the changes between one laboratory's films no better than assuming none. In–Zn and In–Ga–Zn oxides read 0.45 to 0.75, and no oxide of Hf or Zr could be checked. Other temperatures are nearly unchecked, and the cold values can be much lower still, as Si₃N₄'s was at 100 K.", "at_300_k_w_per_m_k": 0.831, "along_x_y_and_z_at_300_k_w_per_m_k": [0.837, 0.791, 0.867], "by_temperature_w_per_m_k": {"100 K": 0.455, "150 K": 0.606, "200 K": 0.709, "250 K": 0.781, "300 K": 0.831, "400 K": 0.892, "500 K": 0.926, "600 K": 0.946}}, "dielectric_response": {"method": "Perturbation theory in r²SCAN+rVV10 by our DFT code, on a shifted 2×2×2 mesh, with the ions' part from the harmonic modes at Γ. One soft mode can dominate that part in a cell.", "known_error": "These weren't themselves checked against measurements. In 356 oxide cells both constants were a median 2% above those of a method in VASP, whose static constant erred by about 25% against measured oxides. That one was 1.6 to 1.8 times too high for five of nine films with much La or Zr, and only 0.4 to 0.6 of the four highest measured constants, those of Nb₂O₅, SrTa₂O₆, LaLuO₃ and a bismuth borate.", "electronic_dielectric_constant": 4.13, "static_dielectric_constant": 13.9, "mean_born_charges_e": {"Ga": 2.99, "In": 3.32, "O": -2.08, "Sn": 4.02, "Zn": 2.16}}, "run_times": ["r²SCAN+rVV10 relaxation, perturbation theory with a field and Allen–Feldman sums in our DFT code (101 atoms): 666 s on 16 vCPUs (AMD EPYC)."]}